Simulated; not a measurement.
{"formula": "Li2WO3(TeO3)", "space_group": "P2_1/c", "property": "relaxed structure and ground state", "method": {"name": "rVV10", "program": "VASP 6.6.1", "in_general": "The crystal is relaxed with density functional theory in VASP, a plane-wave PAW code, using rVV10, a nonlocal van der Waals functional, with spin. DFT starts from a learned potential's guess (PET-MAD or PET-OMat) where that lies near the starting structure, and from the starting structure too where the guess goes far. A few collinear magnetic orders are tried wherever a moment survives, and the relaxation keeps the starting symmetry unless such an order lowers it. All this is at 0 K, for perfectly ordered crystals, without zero-point energy, spin–orbit coupling or a Hubbard U. VASP gives the energies, forces and stresses, and our own optimiser moves the atoms and the cell, with the stress corrected for the finite cutoff."}, "values": {"volume_Å3_per_atom": 12.44, "density_g_per_cm3": 5.62, "formation_energy_eV_per_atom": -2.039, "band_gap_eV": 3.4, "least_direct_gap_eV": 3.43, "magnetic_order": "none"}, "structure": {"cell": {"a": 5.426, "b": 13.128, "c": 8.553, "beta": 125.24}, "sites": [["Li", "4e", 0.042, 0.0673, 0.238], ["Li", "4e", 0.2661, 0.1477, 0.024], ["W", "4e", 0.4765, 0.091, 0.7562], ["Te", "4e", 0.1845, 0.7047, 0.9345], ["O", "4e", 0.1489, 0.054, 0.7528], ["O", "4e", 0.1849, 0.6916, 0.7033], ["O", "4e", 0.2274, 0.2476, 0.6932], ["O", "4e", 0.304, 0.0237, 0.1599], ["O", "4e", 0.3239, 0.0932, 0.5062], ["O", "4e", 0.3298, 0.6541, 0.464]], "relaxed_in": "rVV10", "starting_structure": "a measured one from the Crystallography Open Database", "before_relaxation": {"space_group": "P2_1/c", "cell": {"a": 5.395, "b": 12.944, "c": 8.527, "beta": 124.87}, "sites": [["Li", "4e", 0.043, 0.068, 0.2361], ["Li", "4e", 0.265, 0.146, 0.0212], ["W", "4e", 0.4721, 0.0929, 0.7549], ["Te", "4e", 0.1828, 0.7042, 0.9321], ["O", "4e", 0.1566, 0.0557, 0.7604], ["O", "4e", 0.1961, 0.6929, 0.7114], ["O", "4e", 0.2197, 0.2482, 0.6932], ["O", "4e", 0.3086, 0.0201, 0.1636], ["O", "4e", 0.3123, 0.0929, 0.5081], ["O", "4e", 0.331, 0.6574, 0.4691]]}}, "measured": ["Measured at 293 K: a = 5.395 Å, b = 12.944 Å, c = 8.527 Å and β = 124.87° (Nguyen and Halasyamani, Inorganic Chemistry, 2012; COD 4330276). The relaxed volume is 1.9% larger. In the measured cell, the relaxed fractional coordinates put every atom within 0.08 Å of its measured place."], "notes_on_the_results": {"notes": ["Relaxed Li₂WO₃(TeO₃): space group P2_1/c, 40 atoms in the primitive cell, 12.44 Å³ per atom, 5.62 g/cm³", "Neighbours: Li1 has 5 O (4 at 1.92 to 2.08 and 1 at 2.74 Å) [1 more O at 3.03 Å]. Li2 has 5 O at 1.94 to 2.37 Å. W has 6 O (3 at 1.79 to 1.83 and 3 at 2.12 to 2.35 Å) [WO₆ octahedron, uneven bonds, angles 76 to 104°]. Te has 3 O (1 at 1.92, 1 at 1.97 and 1 at 1.99 Å) [TeO₃ trigonal pyramid]. O1 has 1 W at 1.83 Å and 2 Li at 1.93 and 2.37 Å. O2 has 1 Te at 1.99 Å, 1 W at 2.12 Å and 1 Li at 2.15 Å. O3 has 1 Te at 1.92 Å, 2 Li at 2.09 and 2.74 Å and 1 W at 2.35 Å. O4 has 1 W at 1.79 Å and 2 Li at 1.94 and 1.97 Å. O5 has 1 W at 1.79 Å and 1 Li at 1.92 Å. O6 has 1 Te at 1.97 Å, 2 Li at 2.08 and 2.14 Å and 1 W at 2.15 Å. The shortest Li–Li distance is 2.92 Å and Li–W 3.18 Å.", "Formation energy: −2.039 eV per atom, from bcc Li (space group Im-3m), bcc W (space group Im-3m), trigonal Te (space group P3_121) and O₂ molecules.", "Magnetism: no moments survive from a start with parallel spins.", "Band gap (rVV10): 3.40 eV, indirect, from Γ to a point near k = (0.01, 0, −0.36). The least direct gap is 3.43 eV, at Γ. Here k is in the reciprocal axes of the conventional cell."]}, "run_times": {"this_calculation": ["The learned potential PET-MAD, first guess at the structure, which DFT may not use (40 atoms): 13 s on 4 vCPUs (Intel Xeon).", "VASP, rVV10 single point, 2 runs (40 atoms): 2.7 min (12 k-points, spin-polarised, light settings) and 5.5 min (48 k-points) on 32 vCPUs (AMD EPYC).", "The learned potential PET-OMat, finite-difference Hessian to precondition DFT's relaxation (40 atoms): 14 s on 4 vCPUs (Intel Xeon).", "VASP, rVV10 relaxation (40 atoms, 12 k-points, 5 steps): 19 min on 32 vCPUs (AMD EPYC).", "VASP, rVV10 single point with band energies (40 atoms, 20 k-points, bands at 103 k-points): 13 min on 32 vCPUs (AMD EPYC).", "Together these used 21 vCPU-hours."]}}